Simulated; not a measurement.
{"material": "amorphous Si₆₇B₃₃ oxynitride with 18% N", "nominal_atomic_percent": {"B": 12.3, "N": 11.29, "O": 51.44, "Si": 24.97}, "how_its_cells_were_made": "The learned potential PET-MAD-S 1.6 cooled 6 melts of about 102 atoms (starting temperature 4300 to 4500 K) at 120 K/ps, with its pressure corrected to DFT's, to 45% of their starting temperature, and then to 300 K in a few ps. VASP, in r²SCAN+rVV10 without spin, then relaxed each glass's atoms and volume at 0 K. Springs kept the hot anions from pairing. So fast a quench leaves more disorder than a real glass has, and the composition may really crystallise or unmix.", "caution": "Some of these results are doubtful; see the notes after them.", "cell": "Number 3 of 6. One cell's values scatter about the glass's.", "atoms_in_the_cell": {"B": 13, "N": 11, "O": 53, "Si": 25}, "structure": {"method": "A learned potential's quench, last relaxed in r²SCAN+rVV10 by our DFT code.", "cubic_cell_side_angstrom": 11.031, "positions_angstrom": {"B": [[2.92, 6.56, 10.05], [8.9, 8.89, 6.8], [0.42, 8.69, 7.18], [9.62, 5.28, 10.5], [1.81, 7.9, 8.14], [9.79, 0.54, 3.0], [8.48, 3.35, 5.0], [5.86, 7.57, 7.56], [7.38, 5.89, 0.54], [8.56, 2.39, 1.9], [1.02, 4.89, 10.63], [6.41, 6.33, 2.87], [1.16, 0.14, 3.49]], "N": [[2.33, 5.22, 10.01], [2.98, 8.17, 2.49], [2.81, 3.66, 7.47], [0.99, 7.32, 7.07], [10.84, 5.35, 10.11], [2.47, 0.75, 3.7], [7.44, 5.78, 1.97], [1.42, 9.33, 8.05], [5.65, 8.19, 6.23], [10.99, 0.92, 3.82], [3.87, 6.99, 0.01]], "O": [[6.49, 6.52, 10.79], [0.68, 7.08, 4.43], [3.9, 9.91, 7.12], [10.25, 9.14, 6.77], [5.38, 7.97, 8.78], [1.05, 4.1, 0.75], [1.3, 2.27, 5.67], [3.48, 3.22, 1.43], [9.1, 10.51, 3.4], [2.49, 0.85, 7.68], [2.5, 1.11, 0.24], [9.84, 3.08, 4.97], [9.09, 2.89, 8.07], [5.08, 1.11, 3.1], [4.98, 4.82, 6.25], [9.66, 0.48, 8.97], [9.36, 1.28, 1.94], [2.99, 8.03, 5.49], [9.38, 7.97, 3.51], [4.62, 5.14, 8.79], [1.63, 9.56, 0.51], [0.57, 2.39, 8.33], [5.2, 1.64, 0.43], [3.38, 10.31, 9.73], [5.19, 6.6, 2.38], [9.16, 3.59, 1.82], [3.59, 3.1, 4.94], [10.1, 5.59, 2.98], [6.6, 6.37, 7.56], [8.02, 4.24, 4.11], [4.38, 9.97, 4.43], [1.62, 3.38, 3.23], [8.15, 8.9, 1.39], [8.31, 7.98, 5.98], [2.78, 5.56, 2.16], [7.65, 2.7, 5.88], [7.06, 9.05, 3.93], [3.83, 10.51, 1.61], [0.34, 7.68, 1.86], [6.75, 10.91, 1.53], [7.69, 10.37, 10.15], [8.37, 5.25, 10.8], [7.27, 1.05, 8.04], [2.48, 5.49, 5.51], [6.61, 3.68, 8.04], [8.14, 9.62, 7.68], [0.96, 9.96, 2.95], [6.74, 6.56, 4.2], [7.19, 2.36, 2.01], [10.25, 1.03, 6.55], [5.78, 8.94, 0.13], [3.65, 2.84, 9.77], [2.7, 7.43, 9.0]], "Si": [[8.69, 4.85, 2.74], [4.21, 9.05, 5.78], [5.76, 4.99, 7.65], [2.2, 4.11, 1.87], [6.01, 1.27, 1.79], [1.57, 8.76, 1.96], [3.29, 4.23, 9.05], [2.78, 10.35, 8.2], [7.1, 9.76, 0.49], [8.17, 10.87, 8.71], [3.95, 10.94, 3.2], [5.34, 7.59, 10.39], [3.7, 2.2, 0.21], [2.36, 2.36, 4.22], [10.68, 7.08, 3.2], [7.61, 2.55, 7.5], [2.86, 10.55, 0.25], [3.68, 6.88, 1.8], [10.17, 1.69, 8.05], [1.87, 2.27, 7.38], [1.78, 6.96, 5.59], [3.47, 4.33, 6.01], [8.4, 9.12, 3.0], [10.75, 1.79, 5.22], [6.92, 7.91, 5.1]]}}, "density": {"method": "The volume that VASP's r²SCAN+rVV10 gave after the learned potential's quench.", "known_error": "It was 4% from the measured density (root mean square) in 45 oxide glasses and dense films.", "g_per_cm3": 2.28}, "thermal_conductivity": {"method": "Calculated by the harmonic theory of Allen and Feldman, in r²SCAN+rVV10 without spin, by our plane-wave PAW DFT code. That relaxed the cell's atoms again at its volume, to 0.003 eV/Å, and found its force constants by perturbation theory, at 500 eV and Γ. They were interpolated to 4×4×4 wavevectors, with the long-ranged forces of the Born charges. A mode's diffusivity sums its couplings to the others by the heat flux, and we gave that sum's delta function a Gaussian's standard deviation of 1.7 meV, which is four spacings of the lower half of the modes. The modes have Bose–Einstein statistics, and the structure is frozen at every temperature. Anharmonicity, the long free paths of sound waves, any electrons' heat and a film's interfaces are left out.", "known_error": "It usually reads low, and it failed its check on films. For about 55 bulk oxide glasses at room temperature, it gave a median 0.8 of the measured value, and 0.65 to 1.1 for eight in ten. About a quarter of those were measured as diffusivities, which we multiplied by our own heat capacities. For 19 oxide and nitride films the median was 0.8 too, but that range was 0.5 to 1.6, and it predicted the changes between one laboratory's films no better than assuming none. In–Zn and In–Ga–Zn oxides read 0.45 to 0.75, and no oxide of Hf or Zr could be checked. Other temperatures are nearly unchecked, and the cold values can be much lower still, as Si₃N₄'s was at 100 K.", "at_300_k_w_per_m_k": 0.962, "along_x_y_and_z_at_300_k_w_per_m_k": [0.963, 1.01, 0.909], "by_temperature_w_per_m_k": {"100 K": 0.444, "150 K": 0.636, "200 K": 0.776, "250 K": 0.881, "300 K": 0.962, "400 K": 1.08, "500 K": 1.15, "600 K": 1.2}}, "dielectric_response": {"method": "Perturbation theory in r²SCAN+rVV10 by our DFT code, on a shifted 2×2×2 mesh, with the ions' part from the harmonic modes at Γ. One soft mode can dominate that part in a cell.", "known_error": "These weren't themselves checked against measurements. In 356 oxide cells both constants were a median 2% above those of a method in VASP, whose static constant erred by about 25% against measured oxides. That one was 1.6 to 1.8 times too high for five of nine films with much La or Zr, and only 0.4 to 0.6 of the four highest measured constants, those of Nb₂O₅, SrTa₂O₆, LaLuO₃ and a bismuth borate.", "electronic_dielectric_constant": 2.43, "static_dielectric_constant": 4.38, "mean_born_charges_e": {"B": 2.18, "N": -1.94, "O": -1.68, "Si": 3.28}}, "notes_on_the_results": {"caution": ["In this cell, as last relaxed in r²SCAN+rVV10 by our DFT code, boron has only two neighbours within 2 Å at 1 of 13 sites. The learned potential's fast quench often leaves such atoms, which a real glass needn't have. In r²SCAN+rVV10, cells with them typically have a harmonic mode at 1,800 to 2,100 cm⁻¹, which cells without them lack."]}, "run_times": ["r²SCAN+rVV10 relaxation, perturbation theory with a field and Allen–Feldman sums in our DFT code (102 atoms): 403 s on 16 vCPUs (AMD EPYC)."]}